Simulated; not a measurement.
{"formula": "SrCaMg2F8", "space_group": "I-4", "property": "point defect", "of": {"defect": "Sr vacancy"}, "method": {"name": "r²SCAN supercell at one k-point, searched from several starting structures in PBEsol, corrected for its size, and set against HSE06's band edges", "program": "VASP 6.6.1, with our DFT code for the band edges and the permittivity, and pydefect 0.10.1 for the correction"}, "notes": ["Charges from +2 to −2 were calculated, in a supercell of 60 atoms whose images lie 10.1 Å apart. There, at one mean-value k-point, away from Γ, VASP relaxed 13 defect structures with PBEsol, and then, with r²SCAN, the best at each charge that the defect held. A relaxation stops, often at its first step in the second functional, once it is predicted to gain under 4 meV more in the first or 8 meV in the second, and that gain is counted. One that runs out of steps may have up to 50 meV left. The size correction (after Kumagai and Oba) uses a static permittivity of 10.6 to 13.9 by axis.", "The remaining notes are on the crystal's structure and ground state.", "The gap of a halide in r²SCAN is typically 25 to 35% too narrow, by our tests."], "caution": "Some of these results are doubtful; see the notes after them.", "structure": {"cell": {"a": 5.33, "c": 11.206}, "sites": [["Sr", "2a", 0, 0, 0], ["Ca", "2c", 0, 0.5, 0.25], ["Mg", "2b", 0, 0, 0.5], ["Mg", "2d", 0, 0.5, 0.75], ["F", "8g", 0.165, 0.252, 0.4089], ["F", "8g", 0.1827, 0.749, 0.8346]], "relaxed_in": "r²SCAN", "starting_structure": "a calculated one from the Alexandria database"}, "values": {"stable_charges": null, "transition_levels": null, "formation_energy_with_fermi_level_at_valence_band_top_eV": null, "formation_energy_with_fermi_level_in_mid_gap_eV": null}, "ground_state": {"method": "r²SCAN", "program": "our DFT code", "energy_above_hull_meV_per_atom": 67, "magnetic_order": "none"}, "notes_on_the_results": {"notes": ["The band edges are HSE06's, by our DFT code, 9.2 eV apart. Aligned by the mean electrostatic potential, HSE06's valence-band top lies 1.07 eV below r²SCAN's, and its conduction-band bottom 0.33 eV above r²SCAN's, whose gap is 7.75 eV with the supercell's settings. Unless it is said below, a deep level stays put while those edges move, so its depth changes by that edge's shift.", "The defect's levels aren't settled, since at a charge of 0 the whole cell rearranged. Started from the same rearrangement, the perfect supercell gains nothing that matters in PBEsol, so the rearrangement is the defect's own, and reaches too far for this cell.", "The study goes on without counting those runs of the defect, so none of the numbers below is settled. That leaves no calculated state at a charge of 0, though one there may be stable. It may lie far lower, so any formation energy below may be far too high, and any charge beyond those that were calculated is a guess. As the Fermi level rises through the gap, the defect's charge goes from 0 to −1, then −2. (0/−1) isn't settled: at a charge of 0, a state that holds its hole may be missing. (−1/−2) lies 3.14 eV above the valence-band top and 6.01 eV below the conduction-band bottom: its hole traps itself on a single F (one with 1 Ca and 2 Mg neighbours). That comes from the closed shell's own orbital, counted from the band edge, which avoids the self-interaction that spreads such a carrier. This level moves with that edge, so HSE06's shift is no part of its depth. It isn't known whether the defect can turn positive.", "At a charge of −2, its 8 nearest F (at first 2.44 to 2.49 Å away) move about 0.15 Å outwards. At a charge of −1 the defect has the trapped hole. 81% of its orbital is on one F, with 16% on another F nearby. The first F's 2 bonds to Mg, of 1.93 to 2.21 Å, lengthen by between 0.12 and 1.03 Å, and its bond to Ca, of 2.38 Å, lengthens by 0.47 Å. The F moves 0.76 Å relative to those neighbours.", "Formation energy, not settled: −2.22 eV with the Fermi level in mid-gap (3.60 eV or less at the valence-band top and −11.37 eV at the conduction-band bottom), under the conditions of growth that favour the defect most, with a chemical potential, counted from the element at 0 K, of −10.54 eV for Sr, in equilibrium with F₂ gas at 1000 K and 1 bar and solid SrF₂ from the Materials Project. Under the conditions that favour it least, it costs 9.33 eV more. Where the energy is below zero, the defect would form until it had moved the Fermi level. These energies put the crystal 67 meV per atom above its competing phases of other formulas, so it is taken as level with them, which narrows the chemical potentials' range or fixes them.", "At a charge of −1 the defect can capture an electron from the conduction-band bottom, which frees 6.01 eV. Its luminescence isn't settled, since its levels aren't, so these numbers are only for information. The atoms then move, by 7.4 amu^½ Å in mass-weighted distance, and give 2.97 eV to phonons, so the emission peaks at 3.04 eV. Of that relaxation, 0.95 eV is the correction for the cell's size, mostly for the ions' polarisation beyond it. The motion and its forces are only those within the cell. By the forces that set off that motion, the phonons' mean energy is 41 meV, and so the Huang–Rhys factor is 72. That makes the band 0.83 eV wide at half its height in the cold, and 1.01 eV at 300 K. The two states' parabolas cross 0.78 eV up, which is the classical barrier to capture without light. Any error in HSE06's gap passes into these energies.", "At a charge of +2 and 0 at least one starting structure didn't settle, or rearranged the whole cell, and is left out. At a charge of 0 or above, the vacancy's holes can bond the anions around it in many ways. So further starting structures brought those anions together, or moved one towards the empty site. The most promising new structures, if any, were also relaxed in r²SCAN, and count where it finds them clearly lower. A still lower one isn't ruled out.", "These further numbers aren't settled. A state at a charge of 0 isn't counted, since the whole cell rearranged. If it is counted, then by r²SCAN's own states, at 0 and −2, without the trapped one, (0/−2) lies 1.46 eV above the valence-band top."], "on_the_method": {"known_error": "This sort of defect wasn't checked systematically, but donors' levels deeper than 0.1 eV were 0.4 eV from measured ones on average, and anion vacancies' 0.6 eV; formation energies were 0.5 eV off for Schottky and Frenkel pairs, nearly all in halides, and a like calculation of neutral oxygen vacancies was 0.8 eV off."}}, "run_times": {"this_property": ["Our DFT code, r²SCAN single point (12 atoms, 75 k-points): 9 s on 4 vCPUs (Intel Xeon).", "Our DFT code, HSE06 single point with band energies (12 atoms, 32 k-points, bands at 1 k-point): 19 s on 16 vCPUs (AMD EPYC).", "Our DFT code, r²SCAN single point with band energies (12 atoms, 128 k-points, bands at 4 k-points): 15 s on 4 vCPUs (Intel Xeon).", "Our DFT code, r²SCAN DFPT Γ-point phonons, permittivity and Born charges with their ground state (12 atoms, 75 k-points, further k-points of its own for the field's response): 37 s on 16 vCPUs (Intel Xeon).", "pydefect, finite-size charge corrections, 12 runs: 2 to 3 s each on 4 vCPUs (AMD EPYC), summing to 29 s.", "Its runs, timed or not, include those on the perfect crystal, and any on an element, but not those behind its hull of competing phases."]}}